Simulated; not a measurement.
{"formula": "Ni3Pt2Cu3", "space_group": "Pmmm", "property": "electric field gradients and quadrupole couplings", "method": {"name": "r²SCAN", "program": "our DFT code", "known_error": "These runs use our DFT code's usual PAW data, as the ground state did."}, "notes": ["The gradients are for atoms at rest. Vzz is the tensor's principal value of largest size. A coupling is the size of eQVzz/h, for the isotope's tabulated quadrupole moment Q (Stone, IAEA, INDC(NDS)-0833, 2021). A site's number counts its element's sites in the structure's order.", "Spin–orbit coupling is left out, which can move the gradients at and beside Pt. In our tests it moved some heavy elements' by next to nothing, and Bi's in Bi₂Se₃ by over half.", "We haven't compared a gradient at Pt with measurement, so the known error doesn't cover it.", "The gradients are those of the magnetic state, whose order, uneven filling of the orbitals or slight distortion can give a site a gradient or an asymmetry that the structure's symmetry forbids. Where it makes a site's atoms differ, the largest is given. An NQR line leaves out the hyperfine field of that order, which would split it.", "The remaining notes are on the crystal's structure and ground state.", "r²SCAN can give a metal moments that are too large, or that the real one lacks, and can choose the wrong order."], "structure": {"cell": {"a": 3.66, "b": 3.632, "c": 7.336}, "sites": [["Ni", "1a", 0, 0, 0], ["Ni", "1c", 0, 0, 0.5], ["Ni", "1f", 0.5, 0.5, 0], ["Pt", "2s", 0.5, 0, 0.2475], ["Cu", "1h", 0.5, 0.5, 0.5], ["Cu", "2r", 0, 0.5, 0.2505]], "relaxed_in": "r²SCAN", "starting_structure": "a calculated one from the Alexandria database"}, "values": {"sites": {"Ni1": {"Vzz_1e21_V_per_m2": -1.81, "asymmetry": 0.51, "isotope": "61Ni", "quadrupole_coupling_size_MHz": 7.09, "highest_NQR_line_MHz": 3.69}, "Ni2": {"Vzz_1e21_V_per_m2": 0.76, "asymmetry": 0.45, "isotope": "61Ni", "quadrupole_coupling_size_MHz": 2.97, "highest_NQR_line_MHz": 1.53}, "Ni3": {"Vzz_1e21_V_per_m2": -1.33, "asymmetry": 0.73, "isotope": "61Ni", "quadrupole_coupling_size_MHz": 5.21, "highest_NQR_line_MHz": 2.83}, "Pt": {"Vzz_1e21_V_per_m2": -2.24, "asymmetry": 0.19, "Vzz_axis": "along a"}, "Cu1": {"Vzz_1e21_V_per_m2": 1.38, "asymmetry": 0.55, "isotope": "63Cu", "quadrupole_coupling_size_MHz": 7.35, "highest_NQR_line_MHz": 3.85}, "Cu2": {"Vzz_1e21_V_per_m2": 1.86, "asymmetry": 0.2, "isotope": "63Cu", "quadrupole_coupling_size_MHz": 9.91, "highest_NQR_line_MHz": 4.99}}}, "ground_state": {"method": "r²SCAN", "program": "our DFT code", "energy_above_hull_meV_per_atom": 51, "magnetic_order": "ferromagnetic"}, "notes_on_the_results": {"notes": ["By Löwdin's projections in our DFT code, Pt's d orbitals hold 9.18 electrons, and dxy + dx²−y² − (dxz + dyz)/2 − dz² is −0.01, with z along the axis of Vzz. These counts move charge from anions to cations, so they compare only between sites with like neighbours, and to about 0.03 electron. A positive imbalance makes Vzz more positive, but uneven p orbitals, which aren't counted, often outweigh it.", "The gradient at Pt is what is left of large parts that cancel.", "The gradient at Ni1, Ni2 and Ni3 is less sure than the known error says. In our repeats of gradients over 0.3 × 10²¹ V/m² that passed our other checks, our DFT code's and VASP's sizes differed by over a quarter at 17 of 48 sites of Ni, against 4% of the sites of most other elements.", "At Ni1, Ni2, Ni3, Cu1 and Cu2, a coarser mesh of k-points may change the gradient by up to a quarter, or by 0.04 × 10²¹ V/m² where it is small."]}, "run_times": {"this_property": ["Our DFT code, r²SCAN single point with electric field gradients (8 atoms, 4,046 k-points, spin-polarised): 1.8 min on 16 vCPUs (Intel Xeon).", "Our DFT code, r²SCAN single point with electric field gradients on a coarser k-mesh as a check (8 atoms, 1,872 k-points, spin-polarised): 71 s on 16 vCPUs (Intel Xeon).", "Our DFT code, r²SCAN single point (8 atoms, 896 k-points, spin-polarised): 48 s on 16 vCPUs (AMD EPYC).", "Together these used 60 vCPU-minutes."]}}